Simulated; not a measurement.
{"formula": "LaCuAg", "space_group": "C2/m", "property": "electric field gradients and quadrupole couplings", "method": {"name": "r²SCAN", "program": "dft", "known_error": "In our tests on 74 crystals, 83 quadrupole couplings of various elements lay typically 10% from the measured ones, and within 25% four times in five, though small ones can be far off."}, "notes": ["The gradients are for atoms at rest. Vzz is the tensor's principal value of largest size. A coupling is the size of eQVzz/h, for the isotope's tabulated quadrupole moment Q (Stone, IAEA, INDC(NDS)-0833, 2021)."], "caution": "Some of these results are doubtful; see the notes after them.", "values": {"sites": {"La": {"Vzz_1e21_V_per_m2": -4.47, "asymmetry": 0.46, "isotope": "139La", "quadrupole_coupling_size_MHz": 22.2, "highest_NQR_line_MHz": 4.66}, "Cu": {"Vzz_1e21_V_per_m2": 5.98, "asymmetry": 0.68, "Vzz_axis": "at 73° to its shortest bond (to Cu)", "isotope": "63Cu", "quadrupole_coupling_size_MHz": 31.8, "highest_NQR_line_MHz": 17.1}, "Ag": {"Vzz_1e21_V_per_m2": -3.53, "asymmetry": 0.29}}}, "structure": {"cell": {"a": 10.288, "b": 4.292, "c": 7.383, "beta": 125.84}, "sites": [["La", "4i", 0.0559, 0, 0.2975], ["Cu", "4i", 0.3601, 0, 0.3237], ["Ag", "4i", 0.3176, 0, 0.9084]], "relaxed_in": "r²SCAN", "starting_structure": "a calculated one from the Alexandria database"}, "ground_state": {"method": "r²SCAN", "program": "dft", "energy_above_hull_meV_per_atom": 22, "magnetic_order": "none"}, "notes_on_the_results": {"notes": ["By Löwdin's projections, Cu's d orbitals hold 9.73 electrons, and dxy + dx²−y² − (dxz + dyz)/2 − dz² is +0.02, with z along the axis of Vzz. These counts move charge from anions to cations, so they compare only between sites with like neighbours, and to about 0.03 electron. A positive imbalance makes Vzz more positive, but uneven p orbitals, which aren't counted, often outweigh it.", "At La and Ag, a coarser mesh of k-points may change the gradient by up to a quarter, or by 0.04 × 10²¹ V/m² where it is small."]}, "run_times": {"this_property": ["r²SCAN single point with electric field gradients, 2 runs (6 atoms): 15 s (1,485 k-points) and 29 s (3,200 k-points) on 16 vCPUs (AMD EPYC).", "r²SCAN single point (6 atoms, 672 k-points): 48 s on 4 vCPUs (AMD EPYC).", "Together these used 15 vCPU-minutes."]}}